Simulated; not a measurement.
{"formula": "La2ZnSi", "space_group": "Imm2", "property": "relaxed structure and formation energy", "method": {"name": "r²SCAN", "program": "dft", "known_error": "On alloys and other crystals with few anions or none in our tests, it missed measured formation enthalpies by 0.05 eV per atom and volumes by 1.5% on average. Its competing phases and elements may have used any of our builds. Put on one zero, their energies agreed within 0.13 meV per atom in nine of ten, but about one magnetic run in fifty ended in another state."}, "notes": ["A learned potential took the relaxation's first steps, and DFT finished it. No distortion of lower symmetry was looked for, except any that an order of spins or orbitals brings, so the crystal may be unstable against one.", "The hull is built from a list of measured and predicted phases of these elements, in the same method. Most of those were relaxed by a learned potential and then loosely by DFT, which in a few left the potential's cell as it was.", "The states at the Fermi level are averaged over about 0.1 eV.", "A label such as La1 counts that element's sites, in the structure's order.", "The formation energy is relative to double hcp La, hcp Zn and diamond Si."], "caution": "Some of these results are doubtful; see the notes after them.", "structure": {"cell": {"a": 3.987, "b": 4.725, "c": 10.571}, "sites": [["La", "2a", 0, 0, 0], ["La", "2b", 0, 0.5, 0.2175], ["Zn", "2a", 0, 0, 0.4305], ["Si", "2b", 0, 0.5, 0.7852]], "relaxed_in": "r²SCAN", "before_relaxation": {"source": "a calculated one from the Alexandria database", "space_group": "Imm2", "cell": {"a": 3.998, "b": 4.727, "c": 10.544}, "sites": [["La", "2a", 0, 0, 0], ["La", "2b", 0, 0.5, 0.2184], ["Zn", "2a", 0, 0, 0.4333], ["Si", "2b", 0, 0.5, 0.7825]]}}, "values": {"formation_energy_eV_per_atom": -0.538, "energy_above_hull_meV_per_atom": 61, "cohesive_energy_eV_per_atom": 4.04, "band_gap_eV": 0.0, "states_at_fermi_level_per_eV_per_atom": 0.49, "unenhanced_sommerfeld_coefficient_mJ_per_K2_per_mol_of_atoms": 1.16, "density_g_per_cm3": 6.19, "volume_Å3_per_atom": 24.89, "magnetic_order": "none", "dimensions_of_bonding": 3, "is_polar": true, "nearest_neighbours_Å": {"Zn–Si": 2.52, "La–Si": 3.17, "La–Zn": 3.18}, "neighbours": {"La1": "4 Zn at 3.18 Å, 4 Si (2 at 3.28 and 2 at 3.61 Å) and 6 La (2 at 3.30, 2 at 3.59 and 2 at 3.99 Å)", "La2": "4 Si at 3.17 Å, 4 Zn (2 at 3.26 and 2 at 3.63 Å) and 6 La (2 at 3.30, 2 at 3.59 and 2 at 3.99 Å)", "Zn": "2 Si at 2.52 Å (105° apart) and 8 La (4 at 3.18, 2 at 3.26 and 2 at 3.63 Å)", "Si": "2 Zn at 2.52 Å (105° apart) and 8 La (4 at 3.17, 2 at 3.28 and 2 at 3.61 Å)"}, "shortest_distances_of_other_pairs_Å": {"Zn–Zn": 3.99, "Si–Si": 3.99}, "lowest_mixture_of_other_formulas": [{"formula": "La4Si3", "space_group": "I-43d", "share_of_atoms": 0.583, "formation_energy_eV_per_atom": -0.762, "structure_is_by_analogy": true}, {"formula": "LaZn2", "space_group": "Imma", "share_of_atoms": 0.25, "formation_energy_eV_per_atom": -0.4, "structure_is_from": "the Materials Project"}, {"formula": "LaZn", "space_group": "Pm-3m", "share_of_atoms": 0.167, "formation_energy_eV_per_atom": -0.329, "structure_is_from": "the Materials Project"}], "energy_above_that_mixture_meV_per_atom": 61}, "notes_on_the_results": {"notes": ["Another structure of this formula, one from Alexandria in space group P2_1/m, lies 47 meV per atom below the crystal. That structure has a formation energy of −0.585 eV per atom and 26.8 Å³ per atom, and is listed with 8 atoms in its primitive cell. On its own mesh of k-points, that structure's gap is zero in r²SCAN.", "No lower state came from starting with parallel spins."]}, "run_times": {"relaxation_and_ground_state": ["The learned potential PET-MAD, first guess at the structure, which DFT may not use (4 atoms): 10 s on 4 vCPUs (AMD EPYC).", "r²SCAN single point, 4 runs (4 atoms): from 11 s (96 k-points, spin-polarised) to 26 s (320 k-points, spin-polarised, light settings) on 4 vCPUs (Intel Xeon), summing to 61 s.", "r²SCAN relaxation (4 atoms, 432 k-points, 6 steps): 23 s on 4 vCPUs (Intel Xeon).", "r²SCAN relaxation (4 atoms, 2,352 k-points, 6 steps): 21 s on 16 vCPUs (AMD EPYC).", "r²SCAN single point with band energies (4 atoms, 480 k-points, bands at 377 k-points): 23 s on 4 vCPUs (Intel Xeon).", "Together these used 13 vCPU-minutes."]}}